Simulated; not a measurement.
{"formula": "GaSb", "crystal": "GaSb", "space_group": "F-43m", "property": "how much a point defect lowers the lattice thermal conductivity", "of": {"defect": "Co on Ga's site", "site": "4a (0, 0, 0)", "charge": -1, "unpaired_electrons": 3, "guest's_distance_from_that_site_in_r²SCAN_Å": 0.02, "masses_amu": {"Co": 58.9, "Ga": 69.7}, "1e20_per_cm3_as_percent_of_the_atoms": 0.29}, "series": ["Defects on Ga's site in GaSb, at a charge of −1, as scatterers of heat", "Co on Ga's site in GaSb, at each charge, as a scatterer of heat", "Co on Ga's site in different crystals, at a charge of −1, as a scatterer of heat"], "method": {"programs": "VASP 6.6.1 for the forces, phono3py 4.13 for three-phonon scattering and the Boltzmann equation, FourPhonon 1.3 for four-phonon scattering, and our own scripts for the sum over the three lowest branches, isotope scattering (by Tamura's formula), relaxations, force constants and T-matrix", "steps": ["The defect's spin and starting structure were taken from a separate search of ours in VASP, among several structures. By that search's energies in r²SCAN+rVV10, set against HSE06's band edges, this is its stable charge for Fermi levels from 0.1 to 0.88 eV above the valence-band top, in a gap of 0.88 eV.", "It was relaxed in r²SCAN in supercells of 64 and 216 sites, and from r²SCAN's structure in HSE06 and in PBEsol in 64, each at that method's own lattice constants, in a uniform background charge, with its spin held. Since one k-point can distort a defect in the small supercell, r²SCAN relaxed it there with 4 symmetric ones, and the force that one alone then leaves was taken out of the other two methods' relaxations. Its distances and stretching constants are given for the large supercell in r²SCAN, and for the small one in the other two. ", "In each of those, force constants were calculated for the guest and its first neighbours, and for any far-moved or spin-bearing atoms and their neighbours, by moves of ±0.02 Å, with symmetry used for equivalent atoms. In r²SCAN's small supercell that was done for the nearest 17 atoms, out to about the second neighbours, and every method takes the outer ones' part from there. HSE06 and PBEsol take the change from the small supercell to the large one from r²SCAN. Further out, to about 12 Å, the change in the force constants comes from the defect's strain and the pure crystal's third-order constants.", "Each phonon's rate of scattering is the T-matrix's, which holds to all orders for one defect in an endless crystal (after Mingo and others, 2010). It's averaged over the defect's orientations, multiplied by the concentration, and added to the phonon's other rates. A rate that is given for a frequency is a weighted mean over the phonons within about 12% of it, each scaled to it as the fourth power (or within about 20% and as the square, for the pure crystal's). So near a sharp resonance it can be far from the rate at that very frequency. Mass and bonds interfere, so their separate parts don't add up to the whole. A resonance here is a frequency at which one scattering channel's phase shift rises through an odd multiple of π/2, where that channel scatters as strongly as it can. It may be sharp or very broad, and is counted only if the shift goes on by at least 0.1π before it falls back. The shifts are found with the crystal's spectrum smoothed over about 0.2% of its highest frequency, so a resonance that needs a sharper feature of that spectrum, such as a flat band's edge, isn't counted. In 200 tests on coarser grids of frequencies and wavevectors, 96% gave the same result within 3%. In the others the lowest resonance moved by up to 60%, or was found on only one grid.", "The pure crystal was relaxed in each method, at 0 K and with no thermal expansion. HSE06's was relaxed in r²SCAN with the hybrid's change in the forces and stress added, as found in a supercell of 64 atoms.", "Its harmonic force constants come from moving each atom by ±0.02 Å, in r²SCAN in a supercell of 216 atoms. HSE06's and PBEsol's are those, plus the method's own difference from r²SCAN in 64 atoms. Each supercell has one k-point, away from Γ, and a cutoff of 420 eV. The host's Ga has its d shell in the PAW core. The dipoles' long-range part has VASP's Born charges in PBEsol, and the electronic permittivity in r²SCAN from our DFT code. It's multiplied by 1.07 in HSE06 and 0.92 in PBEsol, as fitted to their distant force constants.", "Its third- and fourth-order constants were fitted to the forces in small, randomly shaken supercells, in r²SCAN and in PBEsol. HSE06 has no fit of its own. It takes r²SCAN's, with the third order multiplied by 1.07, the ratio of the two methods' cubic forces in one shaken supercell.", "The conductivity is the lattice's alone, with three-phonon, four-phonon and natural isotope scattering, and is a mean over directions unless one is named. Relaxation times were summed over a mesh of 29,791 wavevectors, except in the three lowest branches, which our own script summed over 6,000 distinct ones that crowd towards Γ. There the three- and four-phonon rates are interpolated, with the three-phonon ones near Γ calculated on meshes two and four times as fine. For longer waves than were calculated, both are taken to fall as the square of the frequency. What the full solution of the Boltzmann equation adds to the relaxation times' result was taken from a mesh of 9,261 wavevectors, and the tunnelling between branches was added."], "known_error": "This method missed our pass mark against measurements at 300 K. For 11 impurities that give few free carriers, r²SCAN's added thermal resistivity is typically off by a factor of 1.6, either way, where the mark was 1.5. The worst three are off by 2.5 to 3, and the conductivity itself typically by 22%. Of 21 pairs of their samples that differ clearly, 15 are in the right order. A twelfth impurity gave no result. It's much worse for dopants that give free carriers. For five in Si, 3C-SiC and GaN, the measured added resistivity is typically four times r²SCAN's, and can be far more, probably because the carriers' own scattering is left out. So these values aren't those of a crystal with that many free carriers. The change in the force constants is cut off beyond the nearest atoms, in every method alike. Against r²SCAN's own forces for a frozen sound wave, on ten dopants, that put the bonds' part of the scattering off by about 10% in the middle of the acoustic band, and by a typical factor of 1.5 (2.7 at worst) at the lowest frequencies tested, either way. Against published calculations of 12 defects, r²SCAN's added resistivity is within 40% for nine. For three shallow dopants it's about two to four times smaller than theirs, which we haven't explained."}, "results": {"r²SCAN": {"mean_conductivity_at_300_K_without_free_carriers_W_per_m_K": {"pure": 36.0, "1e17 per cm³": 36.0, "1e18 per cm³": 35.9, "1e19 per cm³": 35.0, "1e20 per cm³": 29.4, "1e21 per cm³": 15.6}, "defects_per_cm3_that_lower_it_by": {"a tenth": 4.5e+19, "half": 6.8e+20}, "with_1e20_defects_per_cm3": {"fall_at_300_K_percent": 18, "added_thermal_resistivity_at_300_K_m_K_per_kW": 6.2, "conductivity_at_300_K_with_part_of_the_scattering_W_per_m_K": {"the change of mass alone": 35.6, "the change of the bonds alone": 29.7}, "other_conductivities_W_per_m_K": {"at 200 K": {"pure": 58.8, "with_defects": 43.7}, "at 400 K": {"pure": 25.2, "with_defects": 21.8}, "at 600 K": {"pure": 15.2, "with_defects": 13.9}, "with boundaries that limit free paths to 20 nm, at 300 K": {"pure": 4.6, "with_defects": 4.24}, "with boundaries that limit free paths to 100 nm, at 300 K": {"pure": 11.0, "with_defects": 9.52}, "with boundaries that limit free paths to 1000 nm, at 300 K": {"pure": 23.4, "with_defects": 19.2}}, "below_which_half_of_the_heat_is_carried_by_relaxation_times_at_300_K": {"frequency_THz": {"pure": 1.2}, "free_path_nm": {"pure": 530}}, "mean_scattering_rates_of_phonons_at_300_K_per_ns": {"0.5 THz": {"by_the_defects": 0.036, "by_their_mass_alone": 0.00046, "by_their_bonds_alone": 0.036, "in_the_pure_crystal": 1.8}, "1 THz": {"by_the_defects": 0.77, "by_their_mass_alone": 0.011, "by_their_bonds_alone": 0.75, "in_the_pure_crystal": 2.5}, "1.5 THz": {"by_the_defects": 8.3, "by_their_mass_alone": 0.17, "by_their_bonds_alone": 7.9, "in_the_pure_crystal": 15}, "2 THz": {"by_the_defects": 17, "by_their_mass_alone": 0.6, "by_their_bonds_alone": 14, "in_the_pure_crystal": 44}, "3 THz": {"by_the_defects": 3.3, "by_their_mass_alone": 0.068, "by_their_bonds_alone": 3.1, "in_the_pure_crystal": 50}}}, "lowest_resonance": "none up to 3.3 THz, below which over 90% of the pure crystal's heat is carried", "the_guest's_neighbours": [{"to": "4 Sb", "distance_Å": 2.55, "stretching_constant_eV_per_Å2": 5.2}], "Ga's_neighbours_in_the_pure_crystal": [{"to": "4 Sb", "distance_Å": 2.66, "stretching_constant_eV_per_Å2": 5.1}], "principal_stiffnesses_against_moving_that_atom_alone_eV_per_Å2": {"Co": [8.3, 8.5, 8.5], "Ga in the pure crystal": [7.9, 7.9, 7.9]}}, "PBEsol": {"mean_conductivity_at_300_K_without_free_carriers_W_per_m_K": {"pure": 29.6, "1e17 per cm³": 29.6, "1e18 per cm³": 29.5, "1e19 per cm³": 28.7, "1e20 per cm³": 23.7, "1e21 per cm³": 13.1}, "defects_per_cm3_that_lower_it_by": {"a tenth": 4e+19, "half": 6.9e+20}, "with_1e20_defects_per_cm3": {"fall_at_300_K_percent": 20, "added_thermal_resistivity_at_300_K_m_K_per_kW": 8.4, "conductivity_at_300_K_with_part_of_the_scattering_W_per_m_K": {"the change of mass alone": 29.3, "the change of the bonds alone": 23.9}, "other_conductivities_W_per_m_K": {"at 200 K": {"pure": 49.8, "with_defects": 35.8}, "at 400 K": {"pure": 20.4, "with_defects": 17.4}, "at 600 K": {"pure": 11.8, "with_defects": 10.8}, "with boundaries that limit free paths to 20 nm, at 300 K": {"pure": 4.13, "with_defects": 3.7}, "with boundaries that limit free paths to 100 nm, at 300 K": {"pure": 9.46, "with_defects": 7.84}, "with boundaries that limit free paths to 1000 nm, at 300 K": {"pure": 19.6, "with_defects": 15.4}}, "below_which_half_of_the_heat_is_carried_by_relaxation_times_at_300_K": {"frequency_THz": {"pure": 1.2}, "free_path_nm": {"pure": 420}}, "mean_scattering_rates_of_phonons_at_300_K_per_ns": {"0.5 THz": {"by_the_defects": 0.049, "by_their_mass_alone": 0.00056, "by_their_bonds_alone": 0.048, "in_the_pure_crystal": 1.9}, "1 THz": {"by_the_defects": 1.2, "by_their_mass_alone": 0.015, "by_their_bonds_alone": 1.2, "in_the_pure_crystal": 3.7}, "1.5 THz": {"by_the_defects": 16, "by_their_mass_alone": 0.32, "by_their_bonds_alone": 15, "in_the_pure_crystal": 24}, "2 THz": {"by_the_defects": 20, "by_their_mass_alone": 0.47, "by_their_bonds_alone": 17, "in_the_pure_crystal": 53}, "3 THz": {"by_the_defects": 2.2, "by_their_mass_alone": 0.071, "by_their_bonds_alone": 2.2, "in_the_pure_crystal": 98}}}, "lowest_resonance": "none up to 2.6 THz, below which over 90% of the pure crystal's heat is carried", "the_guest's_neighbours": [{"to": "4 Sb", "distance_Å": 2.48, "stretching_constant_eV_per_Å2": 5.8}], "Ga's_neighbours_in_the_pure_crystal": [{"to": "4 Sb", "distance_Å": 2.65, "stretching_constant_eV_per_Å2": 5.1}], "principal_stiffnesses_against_moving_that_atom_alone_eV_per_Å2": {"Co": [9.5, 9.8, 9.8], "Ga in the pure crystal": [7.7, 7.7, 7.7]}}}, "structure": {"host": {"cell_in_Å": {"r²SCAN": {"a": 6.136}, "PBEsol": {"a": 6.127}}, "sites_in_r²SCAN": [["Ga", "4a", 0.0, 0.0, 0.0], ["Sb", "4c", 0.25, 0.25, 0.25]], "starting_structure": "a calculated one from the Materials Project"}, "the_guest's_place_in_r²SCAN_as_fractions_of_the_cell": [0.002, 0.002, 0.998], "nearby_atoms_in_r²SCAN_in_Å_from_the_guest_with_x_along_a_and_y_in_the_plane_of_a_and_b": [["Co", 0.0, 0.0, 0.0], ["Sb", 1.46, 1.47, 1.49], ["Sb", -1.49, 1.46, -1.46], ["Sb", 1.46, -1.49, -1.46], ["Sb", -1.47, -1.48, 1.47], ["Ga", 3.03, 3.03, 0.05], ["Ga", -0.04, 3.03, -3.03], ["Ga", 3.03, -0.04, -3.03], ["Ga", -3.05, -3.05, 0.04], ["Ga", -3.06, 0.02, -3.03], ["Ga", 3.03, 0.02, 3.06], ["Ga", -0.04, -3.05, 3.05], ["Ga", 3.03, -3.06, -0.02], ["Ga", 0.02, -3.06, -3.03], ["Ga", -3.06, 3.03, -0.02], ["Ga", -3.05, -0.04, 3.05], ["Ga", 0.02, 3.03, 3.06]]}, "notes": {"on all the methods": ["These values are for this defect alone, spread at random, with no clusters or precipitates. The higher concentrations may be far more than the crystal can dissolve.", "A charged defect comes with free carriers or with other defects that balance its charge, and their own scattering is left out, as is any heat that carriers conduct. For a shallow dopant, the free carriers can scatter more than the dopant does.", "The charge's pull on the ions is included only within the supercell. In 16 tests in r²SCAN, carrying it on to 11 Å by Coulomb's law typically raised the added resistivity by about 10% (from −4 to +21%), so it's probably a little low here, unless other charges screen that pull. The rates at the lowest frequencies typically rose by half, and at most nearly threefold, while some others fell. In 56 more tests it moved the lowest resonance by over 10% in about a tenth, and at most by a factor of two.", "Scattering by the defect's spin, or by its hopping between equivalent distortions, is left out.", "Spin–orbit coupling is left out.", "In r²SCAN, the added resistivity at 1e20 per cm³ changes by 1.1% without the finest mesh of wavevectors, by relaxation times, and by 11% if the second neighbours' own force constants come from the strain alone.", "The pure crystal's band gap closes, or nearly so, at Γ in PBEsol. The supercells' k-points avoid Γ, and have a gap.", "The pure crystal's own force constants and scattering rates were calculated once beforehand, in 258 core-hours, which the runs below leave out.", "VASP prints its BRMIX warning once in a charged cell's first, rough run, since that starts from neutral atoms' density. That one is harmless."]}, "run_times": ["r²SCAN relaxation in VASP, 3 runs (64 to 216 atoms): 1,014 to 3,640 s each on 32 vCPUs (AMD EPYC, Intel Xeon).", "r²SCAN relaxation in VASP (64 atoms): 183 s on 16 vCPUs (AMD EPYC).", "r²SCAN force constants in VASP, 2 runs (64 atoms): 1,482 to 2,857 s each on 16 vCPUs (AMD EPYC, Intel Xeon).", "the change in the force constants, and the supercell's stability, 4 runs: 1 to 2 s each on 4 vCPUs (Intel Xeon).", "r²SCAN force constants in VASP, 3 runs (216 atoms): 3,991 to 7,270 s each on 32 vCPUs (AMD EPYC).", "the T-matrix, and the Boltzmann equation in phono3py, 3 runs: 270 to 281 s each on 16 vCPUs (AMD EPYC, Intel Xeon).", "the scattering's phase shifts, for any resonances, 3 runs: 87 to 113 s each on 16 vCPUs (AMD EPYC, Intel Xeon).", "HSE06 relaxation in VASP (64 atoms): 1,062 s on 32 vCPUs (AMD EPYC).", "HSE06 single point, with the orbitals' phases, in VASP (64 atoms): 400 s on 32 vCPUs (AMD EPYC).", "HSE06 force constants in VASP, 2 runs (64 atoms): 2,175 to 6,547 s each on 32 vCPUs (AMD EPYC, Intel Xeon).", "PBEsol relaxation in VASP (64 atoms): 390 s on 16 vCPUs (Intel Xeon).", "PBEsol force constants in VASP (64 atoms): 631 s on 16 vCPUs (Intel Xeon)."]}